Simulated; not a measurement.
{"material": "amorphous ZrO₂", "defect": "O vacancy", "method": "These results are calculated by density functional theory, in the hybrid HSE06 unless a key names another functional. The film is modelled by 6 periodic cells, with no surface, which were chosen from 12 for a low energy and a wide gap. First the learned potential PET-MAD-S 1.6 quenched them from the melt at about 70 K/ps, with springs to keep hot anions from pairing. r²SCAN then aged each by keeping whichever of over 100 local disturbances lowered it, and r²SCAN+rVV10 relaxed it to zero stress. Plain r²SCAN then relaxed its atoms once more. Each site is a random O atom of a cell. The film only relaxes about the defect, and isn't melted or annealed with it. The search can move the defect by a bond or more, and to another place at each charge. Our plane-wave PAW DFT code relaxed each charge at fixed volume and spin, first in r²SCAN (500 eV) from distorted starts and from the neighbouring charges' structures, and then in HSE06 (450 eV) from the best of those, at Γ. Spin–orbit coupling and zero-point motion are left out. Charged cells have Kumagai and Oba's correction, and vertical levels that of Gake et al., both in our own code, with the film's dielectric constants from perturbation theory in r²SCAN, at Γ in one to three of its cells.", "known_error": "In our tests, mostly on vacancies, H and main-group guests in oxides and nitrides, a site's thermodynamic level in HSE06 moved by 0.05 eV in VASP at the same structures (root mean square), by 0.2 in a cell four times as large, and by 0.2 with 60% more starts, which moved a mean of six sites by 0.1. Most hardly moved, and a few by 1 eV or more. Those starts moved HSE06's vertical levels by 0.4 eV, and formation energies in both HSE06 and r²SCAN by 0.2, apart from two sites in Si₃N₄. Where we compared them, HSE06's gaps of such cells lay from about 1.5 eV under measured ones (SiO₂ and AlN) to about 1 over (Nb₂O₅), so whether a level near an edge is in a real film's gap isn't settled.", "check_against_measurements": "In HSE06, eleven vertical levels in amorphous oxides were 0.9 eV from measured absorption, photoemission and detrapping energies (root mean square), which misses our bar of 0.6, though an absorption also has the attraction that these leave out. The error in a change was 1.2 eV, against 2.1 for predicting none. HSE06's thermodynamic levels in two silicate glasses failed against redox potentials in melts: under 80% of pairs were in order, and changes were worse than predicting none. A melt compensates each charge and these cells don't, and the errors follow the defect's charge, by about 1 eV for each unit.", "definitions": "A level is the Fermi level at which two relaxed charges are equal in energy, whatever barrier lies between them. A vertical level keeps the atoms of its first charge, and has no attraction between electron and hole. Each method's edges are its own highest filled and lowest empty levels of the same cell with nothing added. They can be tail states, and they and the film's own traps can lie on the miscoordinated atoms that a fast quench leaves. U is the level at which a charge gains an electron less that at which it loses one. It is given only at sites where every carrier is on or beside the defect, so its mean needn't be the difference of the mean levels. A carrier counts as spread if under about half of it lies in a sphere of 15 atoms' volume. So small a cell can't hold a shallow, hydrogen-like state. A state with no unpaired electron is spin-restricted. Each method has its own state of each charge, which is the lowest that it found, except that one with a spread carrier has to be 0.7 eV lower to count, and one with a carrier trapped elsewhere 0.5 eV. Charges that weren't tried can be lower, as the film itself can trap further carriers. A bond is any contact within 0.45 Å of the covalent radii's sum that no third atom bridges at over 80°. Formation energies have the Fermi level at the method's own valence edge, and exchange atoms with O₂ molecules. They leave out what the glass itself gained, where undoing the defect shows a gain. That as first relaxed is of the vacancy where it was made, with no search. An atom's spin or share is that in its Voronoi cell.", "charges_tried": ["+2", "+1", "0", "−1", "−2"], "site": "1 of 12", "place_angstrom": [9.14, 12.41, 2.06], "bonds_of_the_O_that_was_there_in_r2scan": "Zr at 2.08, Zr at 2.14, Zr at 2.27 Å", "the_host_cells_atoms_by_number_of_bonds_in_r2scan": {"O": {"2": 1, "3": 48, "4": 23}, "Zr": {"5": 1, "6": 12, "7": 23}}, "structure_before_relaxing_made_from_the_r2scan_host": {"lattice_angstrom": [[10.781, -0.243, 0.271], [-0.239, 11.402, 0.036], [0.272, 0.034, 10.858]], "positions_angstrom": {"O1": [11.08, 0.84, 10.55], "O2": [0.97, 1.37, 7.25], "O3": [10.12, 6.13, 8.56], "O4": [5.57, 4.63, 1.1], "O5": [1.54, 9.35, 1.35], "O6": [9.0, 8.12, 9.72], "O7": [5.75, 11.24, 7.45], "O8": [2.54, 5.81, 5.42], "O9": [9.94, 6.13, 0.72], "O10": [10.01, 3.56, 1.99], "O11": [0.52, 10.02, 9.43], "O12": [8.1, 4.27, 5.64], "O13": [11.04, 8.69, 3.85], "O14": [5.45, 4.95, 3.89], "O15": [10.36, 9.97, 7.36], "O16": [4.99, 7.62, 0.93], "O17": [-0.52, 7.84, 6.15], "O18": [5.62, 1.86, 1.36], "O19": [8.41, 4.07, 10.84], "O20": [6.07, 11.73, 3.92], "O21": [2.15, 5.17, 8.2], "O22": [10.06, 2.67, 4.63], "O23": [7.68, 6.67, 6.72], "O24": [0.89, 3.88, 10.21], "O25": [4.41, 1.62, 6.08], "O26": [2.54, 5.73, 0.32], "O27": [3.29, 10.88, 4.7], "O28": [9.12, -0.2, 4.6], "O29": [1.23, 0.35, 2.14], "O30": [2.76, -0.11, 10.47], "O31": [3.28, 3.02, 0.6], "O32": [5.83, 7.79, 3.59], "O33": [5.27, 1.02, 9.83], "O34": [-0.43, 5.56, 4.37], "O35": [0.93, 6.89, 2.11], "O36": [8.14, 5.87, 2.97], "O37": [4.39, 6.22, 8.71], "O38": [1.71, 8.08, 8.19], "O39": [9.53, 9.22, 1.45], "O40": [6.79, 6.54, 9.44], "O41": [3.18, 8.34, 5.77], "O42": [7.19, 1.91, 5.92], "O43": [7.02, 2.24, 8.62], "O44": [8.09, 4.61, 8.17], "O45": [1.83, 4.36, 2.76], "O46": [7.95, 9.43, 6.35], "O47": [5.34, 3.95, 9.29], "O48": [3.11, 2.7, 8.68], "O49": [8.62, 0.52, 7.54], "O50": [3.34, 8.42, 10.37], "O51": [5.46, 3.86, 6.73], "O52": [7.6, 7.27, 0.99], "O53": [1.35, 13.51, 4.16], "O54": [4.26, 8.84, 8.1], "O55": [7.71, 1.47, 0.09], "O56": [8.6, 8.17, 4.15], "O57": [2.2, 3.26, 6.22], "O58": [4.01, -0.4, 2.04], "O59": [6.9, -1.09, 1.78], "O60": [2.76, 11.06, 7.49], "O61": [4.19, 2.66, 3.62], "O62": [8.66, 10.75, 9.94], "O63": [9.89, 2.33, 8.91], "O64": [3.8, 6.16, 2.57], "O65": [6.35, 9.64, 9.93], "O66": [5.17, 6.74, 6.21], "O67": [7.3, 2.79, 3.3], "O68": [0.91, -0.24, 4.74], "O69": [3.38, 8.62, 3.16], "O70": [10.54, 3.9, 6.92], "O71": [5.75, 9.67, 5.21], "Zr72": [6.19, 6.28, 2.16], "Zr73": [4.95, 2.17, 7.93], "Zr74": [7.76, 9.18, 0.33], "Zr75": [7.16, 0.15, 9.12], "Zr76": [3.02, 6.83, 7.28], "Zr77": [8.75, 6.02, 10.06], "Zr78": [9.77, 7.43, 2.54], "Zr79": [0.27, 10.77, 0.55], "Zr80": [10.62, 0.96, 3.77], "Zr81": [2.57, 9.82, 9.11], "Zr82": [2.13, -1.22, 3.24], "Zr83": [5.73, 3.05, 4.8], "Zr84": [5.13, 9.99, 3.16], "Zr85": [10.4, 0.12, 8.64], "Zr86": [6.22, 5.5, 7.68], "Zr87": [3.86, 4.08, 2.33], "Zr88": [1.07, 3.33, 8.03], "Zr89": [9.64, 2.4, 0.26], "Zr90": [5.27, 7.92, 9.79], "Zr91": [7.38, -0.11, 5.74], "Zr92": [3.96, 6.89, 4.46], "Zr93": [7.01, 7.96, 5.35], "Zr94": [8.51, 2.8, 7.26], "Zr95": [2.76, 7.63, 1.37], "Zr96": [10.51, 8.19, 8.39], "Zr97": [3.4, 4.5, 9.7], "Zr98": [1.14, 4.1, 4.72], "Zr99": [0.68, 5.1, 1.08], "Zr100": [4.07, 1.07, 11.47], "Zr101": [4.12, 10.05, 6.43], "Zr102": [8.82, 4.11, 3.72], "Zr103": [6.63, 3.13, 10.69], "Zr104": [2.4, 1.22, 5.74], "Zr105": [7.3, 1.0, 2.21], "Zr106": [9.49, 5.68, 6.56], "Zr107": [9.9, 9.42, 5.4]}}, "gap_in_hse06_ev": 5.28, "gap_in_r2scan_ev": 4.11, "levels": [{"charges": "+2/+1", "above_valence_edge_in_hse06_ev": 3.95, "below_conduction_edge_in_hse06_ev": 1.33, "above_valence_edge_in_r2scan_ev": 3.14}, {"charges": "+1/0", "above_valence_edge_in_hse06_ev": 3.97, "below_conduction_edge_in_hse06_ev": 1.31, "above_valence_edge_in_r2scan_ev": 3.22}, {"charges": "0/−1", "above_valence_edge_in_hse06_ev": 4.73, "below_conduction_edge_in_hse06_ev": 0.55, "above_valence_edge_in_r2scan_ev": 3.81}, {"charges": "−1/−2", "above_valence_edge_in_hse06_ev": 4.84, "below_conduction_edge_in_hse06_ev": 0.44, "above_valence_edge_in_r2scan_ev": 4.01}], "vertical_levels": [{"from_charge": "+2", "to_charge": "+1", "above_valence_edge_in_hse06_ev": 5.19, "below_conduction_edge_in_hse06_ev": 0.09}, {"from_charge": "+1", "to_charge": "+2", "above_valence_edge_in_hse06_ev": 2.47, "below_conduction_edge_in_hse06_ev": 2.81}, {"from_charge": "+1", "to_charge": "0", "above_valence_edge_in_hse06_ev": 4.88, "below_conduction_edge_in_hse06_ev": 0.4}, {"from_charge": "0", "to_charge": "+1", "above_valence_edge_in_hse06_ev": 2.99, "below_conduction_edge_in_hse06_ev": 2.29}, {"from_charge": "0", "to_charge": "−1", "above_valence_edge_in_hse06_ev": 5.41, "below_conduction_edge_in_hse06_ev": -0.13, "notes_on_hse06": ["Here it lies within the conduction band."]}, {"from_charge": "−1", "to_charge": "0", "above_valence_edge_in_hse06_ev": 3.92, "below_conduction_edge_in_hse06_ev": 1.36}, {"from_charge": "−1", "to_charge": "−2", "above_valence_edge_in_hse06_ev": 5.44, "below_conduction_edge_in_hse06_ev": -0.16, "notes_on_hse06": ["Here it lies within the conduction band."]}, {"from_charge": "−2", "to_charge": "−1", "above_valence_edge_in_hse06_ev": 4.2, "below_conduction_edge_in_hse06_ev": 1.08}], "u_by_charge_in_hse06_ev": {"+1": 0.02, "0": 0.76, "−1": 0.11}, "neutral_formation_energy_as_first_relaxed_in_hse06_ev": 6.31, "neutral_formation_energy_as_first_relaxed_in_r2scan_ev": 6.52, "states_in_hse06": [{"charge": "+2", "unpaired_electrons": 0, "lowest_of_the_charges_tried_at_fermi_levels": "below 3.95 eV", "formation_energy_in_hse06_ev": -2.32, "formation_energy_in_r2scan_ev": -0.48, "correction_included_in_hse06_ev": 0.13, "O_atoms_that_moved_over_1.2_angstrom_and_may_have_moved_the_defect": 1, "unpaired_electrons_tried_in_either_method": [0], "starts": {"HSE06": 1, "r²SCAN": 10}, "largest_force_ev_per_angstrom": 0.018, "relaxed_positions_of_atoms_that_moved_over_0.15_angstrom": {"O7": [5.74, 11.16, 7.31], "O18": [6.26, 1.6, 0.78], "O19": [8.52, 3.93, 10.82], "O31": [3.62, 2.97, 0.54], "O33": [5.1, 0.77, 9.56], "O43": [7.01, 2.16, 8.78], "O55": [9.32, 1.14, 1.95], "O58": [4.16, -0.33, 1.96], "O61": [4.38, 2.56, 3.36], "O62": [8.49, 11.06, 10.12], "Zr75": [7.01, 0.05, 8.98], "Zr89": [9.88, 2.51, 0.26], "Zr100": [4.19, 0.98, 11.32], "Zr103": [6.65, 3.37, 10.62], "Zr105": [7.37, 0.96, 2.35]}}, {"charge": "+1", "unpaired_electrons": 1, "carriers": "on or beside the defect", "lowest_of_the_charges_tried_at_fermi_levels": "above 3.95 eV and below 3.97 eV", "formation_energy_in_hse06_ev": 1.63, "formation_energy_in_r2scan_ev": 2.66, "correction_included_in_hse06_ev": 0.01, "O_atoms_that_moved_over_1.2_angstrom_and_may_have_moved_the_defect": 1, "atoms_with_most_spin": [{"atom": "Zr89", "spin": 0.33, "from_where_the_vacancy_was_made_angstrom": 2.3, "bonds": "O at 2.05, O at 2.08, O at 2.17, O at 2.21, O at 2.22, O at 2.25 Å"}, {"atom": "Zr103", "spin": 0.17, "from_where_the_vacancy_was_made_angstrom": 4.3, "bonds": "O at 1.97, O at 2.06, O at 2.07, O at 2.08, O at 2.21 Å"}, {"atom": "Zr105", "spin": 0.14, "from_where_the_vacancy_was_made_angstrom": 2.1, "bonds": "O at 2.02, O at 2.03, O at 2.04, O at 2.08, O at 2.18 Å"}], "unpaired_electrons_tried_in_either_method": [1], "starts": {"HSE06": 1, "r²SCAN": 16}, "largest_force_ev_per_angstrom": 0.023, "relaxed_positions_of_atoms_that_moved_over_0.15_angstrom": {"O7": [5.74, 11.12, 7.29], "O18": [5.99, 1.61, 0.84], "O19": [8.56, 4.15, 10.79], "O31": [3.45, 2.97, 0.58], "O33": [5.06, 0.73, 9.53], "O43": [7.0, 2.14, 8.8], "O55": [9.35, 1.08, 2.0], "O61": [4.35, 2.58, 3.42], "O62": [8.46, 11.07, 10.13], "Zr75": [6.98, 0.02, 8.98], "Zr77": [8.77, 6.17, 10.15], "Zr100": [4.17, 1.02, 11.33], "Zr103": [6.77, 3.33, 10.64]}}, {"charge": "0", "unpaired_electrons": 0, "carriers": "on or beside the defect", "lowest_of_the_charges_tried_at_fermi_levels": "above 3.97 eV and below 4.73 eV", "formation_energy_in_hse06_ev": 5.6, "formation_energy_in_r2scan_ev": 5.88, "O_atoms_that_moved_over_1.2_angstrom_and_may_have_moved_the_defect": 1, "other_minima": [{"uncorrected_energy_over_this_in_hse06_ev": 0.7, "unpaired_electrons": 2}, {"uncorrected_energy_over_this_in_hse06_ev": 0.71, "unpaired_electrons": 0}], "unpaired_electrons_tried_in_either_method": [0, 2], "starts": {"HSE06": 3, "r²SCAN": 30}, "largest_force_ev_per_angstrom": 0.01, "relaxed_positions_of_atoms_that_moved_over_0.15_angstrom": {"O7": [5.76, 11.1, 7.29], "O18": [5.85, 1.61, 0.9], "O19": [8.6, 4.19, 10.76], "O33": [5.05, 0.72, 9.53], "O43": [7.0, 2.14, 8.8], "O55": [9.4, 1.05, 2.0], "O61": [4.32, 2.6, 3.46], "O62": [8.47, 11.04, 10.12], "Zr75": [6.99, 0.03, 8.97], "Zr77": [8.76, 6.17, 10.14], "Zr100": [4.14, 1.04, 11.33], "Zr103": [6.83, 3.28, 10.71]}}, {"charge": "−1", "unpaired_electrons": 1, "carriers": "on or beside the defect", "lowest_of_the_charges_tried_at_fermi_levels": "above 4.73 eV and below 4.84 eV", "formation_energy_in_hse06_ev": 10.33, "formation_energy_in_r2scan_ev": 9.7, "correction_included_in_hse06_ev": 0.13, "O_atoms_that_moved_over_1.2_angstrom_and_may_have_moved_the_defect": 1, "atoms_with_most_spin": [{"atom": "Zr105", "spin": 0.23, "from_where_the_vacancy_was_made_angstrom": 2.0, "bonds": "O at 2.03, O at 2.06, O at 2.13, O at 2.14, O at 2.21 Å"}, {"atom": "Zr75", "spin": 0.19, "from_where_the_vacancy_was_made_angstrom": 4.7, "bonds": "O at 2.06, O at 2.10, O at 2.13, O at 2.15, O at 2.19, O at 2.19 Å"}, {"atom": "Zr103", "spin": 0.13, "from_where_the_vacancy_was_made_angstrom": 4.2, "bonds": "O at 2.00, O at 2.08, O at 2.17, O at 2.17, O at 2.22 Å"}], "unpaired_electrons_tried_in_either_method": [1], "starts": {"HSE06": 1, "r²SCAN": 28}, "largest_force_ev_per_angstrom": 0.021, "relaxed_positions_of_atoms_that_moved_over_0.15_angstrom": {"O18": [5.69, 1.74, 1.18], "O19": [8.53, 4.1, 10.73], "O33": [5.14, 0.87, 9.68], "O55": [9.4, 1.01, 2.0], "Zr103": [6.78, 3.14, 10.7]}}, {"charge": "−2", "unpaired_electrons": 0, "carriers": "on or beside the defect", "lowest_of_the_charges_tried_at_fermi_levels": "above 4.84 eV", "formation_energy_in_hse06_ev": 15.18, "formation_energy_in_r2scan_ev": 13.7, "correction_included_in_hse06_ev": 0.39, "O_atoms_that_moved_over_1.2_angstrom_and_may_have_moved_the_defect": 1, "unpaired_electrons_tried_in_either_method": [0], "starts": {"HSE06": 1, "r²SCAN": 28}, "largest_force_ev_per_angstrom": 0.049, "relaxed_positions_of_atoms_that_moved_over_0.15_angstrom": {"O18": [5.65, 1.75, 1.21], "O19": [8.56, 4.09, 10.68], "O33": [5.14, 0.91, 9.71], "O55": [9.42, 0.95, 2.01], "Zr103": [6.81, 3.08, 10.7]}}]}